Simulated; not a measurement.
{"formula": "RbOsO4", "space_group": "I4_1/a", "property": "orbital make-up of the electronic states", "method": {"name": "r²SCAN, with Löwdin's projections of the states", "program": "our DFT code", "known_error": "In our tests on 61 crystals, our DFT code and VASP agreed within 0.05 eV on a centre and 1 point on a share nine times in ten, but another choice of orbitals often changes a share by 10 to 60% of itself, and typically moves a centre by 0.1 eV, or by 0.3 for an early metal's d and 0.7 for a metal's p."}, "notes": ["Our DFT code projects the states on free atoms' orbitals, made orthogonal by Löwdin's method, and our own script averages over energy, so counts and shares are approximate.", "A shell's centre is the mean energy of the middle 80% of its filled states, over all its element's atoms, and its marks are the means around their 10% and 90% points. Its count includes its share of the bonds, so a formally empty shell has one too.", "What a shell has below the lowest energy that is counted, as in the 2s bands of N, O and F, is left out, so its count can be short.", "Energies are from the valence-band top, and states are counted down to −12 eV, or −17 for Rb 4p. A shell may have gaps between its marks, so its centre is a mean and needn't be a level. Weight in a distant band can pull a mark far out, and the centre too.", "The shares of the highest filled and the lowest empty state are means over any states that are degenerate with them. Those within 0.3 eV can differ, since a flatter band nearby can outweigh that state.", "The rest of the states lies in shells that aren't named, such as most elements' outer s, or in no orbital, as between the atoms. Most metals' empty p shells aren't projected on, so their neighbours' counts and shares take in part of that weight.", "These states are calculated without spin–orbit coupling, which would split Os 5d and Rb 4p.", "The remaining notes are on the crystal's structure and ground state.", "r²SCAN can choose the wrong magnetic order, or give one to a crystal that really has none."], "caution": "The crystal's structure or ground state is in some doubt; see the notes after the results.", "values": {"filled_shells": {"Rb 4p": {"electrons_per_atom": 6.0, "centre_eV": -10.47, "lower_mark_eV": -10.6, "upper_mark_eV": -10.1}, "Os 5d": {"electrons_per_atom": 4.8, "centre_eV": -7.27, "lower_mark_eV": -7.7, "upper_mark_eV": -3.9}, "O 2p": {"electrons_per_atom": 4.7, "centre_eV": -4.77, "lower_mark_eV": -7.5, "upper_mark_eV": -3.1}}, "shares_within_0.3_eV_of_the_valence_band_top_percent": {"O 2p": 55, "Os 5d": 40, "the rest": 5}, "shares_within_0.3_eV_of_the_conduction_band_bottom_percent": {"O 2p": 54, "Os 5d": 42, "the rest": 4}, "shares_of_the_highest_filled_state_percent": {"O 2p": 56, "Os 5d": 40, "the rest": 4}, "shares_of_the_lowest_empty_state_percent": {"O 2p": 53, "Os 5d": 41, "the rest": 6}}, "structure": {"origin_choice": 2, "cell": {"a": 5.934, "c": 12.884}, "sites": [["Rb", "4a", 0, 0.25, 0.125], ["Os", "4b", 0, 0.25, 0.625], ["O", "16f", 0.1226, 0.0303, 0.6946]], "relaxed_in": "r²SCAN", "starting_structure": "a calculated one, made by putting other elements into a structure from the Materials Project or the Crystallography Open Database and relaxing it with the learned potential PET-OMat"}, "ground_state": {"method": "r²SCAN", "program": "our DFT code", "energy_above_hull_meV_per_atom": 0, "magnetic_order": "antiferromagnetic"}, "notes_on_the_results": {"notes": ["The highest energy at which Rb 4p holds most of the states is −10.36 eV, and the next band begins 2.50 eV above that.", "The remaining notes are on the crystal's structure and ground state.", "Where a spin is spread over several atoms, as here, the gap in r²SCAN was typically about half of HSE06's in our tests."]}, "run_times": {"this_property": ["Our DFT code, r²SCAN single point with density of states (12 atoms, 6×6×6 k-mesh, 11×11×11 k-mesh for the density of states, spin-polarised): 94 s on 16 vCPUs (Intel Xeon)."]}}